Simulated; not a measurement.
{"series": "S on the dangling bonds in a stack of SiO₂ on strained Si₀.₇₅Ge₀.₂₅(001)", "what_changes": "the site", "about": "These values are gathered from the members' own records, and the series may have further members that aren't given here. A pair of members is compared in the methods that have both. The methods disagree on it if two put it in opposite orders, each by more than any stated margin, and it's otherwise too close to tell if one is within that margin. Signs are counted likewise. A percentage is null where the mean size is within the margin. Agreement between methods doesn't show that they're right.", "quantities": [{"quantity": "the binding energy against the free atoms or radicals, in eV, with the Fermi level at mid-gap in Si₀.₇₅Ge₀.₂₅", "methods_and_checks": ["Plane-wave PAW DFT, with waves that fade out about a cutoff of 510 eV and end at 561, the one k-point (¼, ¼, ¼) and 0.01 eV of Gaussian smearing. The meta-GGA r²SCAN and the screened hybrid HSE06 each relaxed all the atoms, at a fixed lattice. The learned potential PET-MAD proposed the forms. Each defect is in its lowest held charge, and a group such as OH is whole unless a note says otherwise. A layer's band edges are calculated apart, in the same functional on a k-mesh, and lined up by the potential at its inner atoms. They are the bulk material's, and lack a thin layer's confinement, though a monolayer's are those of the lone sheet. A crystal's have r²SCAN's shift from spin–orbit coupling, which nothing else has, and a glass's lie in the tails of its bands. Against 10 measured activation energies of H₂'s reaction with dangling bonds and of the H's loss, with zero-point terms, HSE06 was 0.35 eV off on average (16% of their size). That missed our marks, but beat predicting no change between like cases. The others' mean misses were: HISS 0.36 eV (17%), r²SCAN 0.39 eV (18%). At the Si and Ge of a channel, its barriers counted from H₂ in the gas were on average 0.33 eV too low (21%), and its energies to free an H atom 0.48 eV too high (18%). Some of the measured barriers count from H₂ dissolved in the oxide, which could move that first error by 0.1 eV (6%) either way. Those are all in Si, SiGe, SiC or SiO₂, and no other material's, passivant's or step's energy was checked. r²SCAN's anharmonic X–H stretches were on average 2.6% from 12 measured ones, some of them on free surfaces. That failed our check, as it did no better between like cases than predicting no change. Against 10 measured levels of dangling bonds at Si and SiC under SiO₂, HSE06 was 0.58 eV off on average (28% of the gap). That failed our check, as it did no better between like cases than predicting no change. On Si its +1/0 levels were on average 0.31 eV too low (28%), and its 0/−1 levels 0.13 eV too high (12%). On SiC those of a C adatom over a second-layer C, which may not be the measured centre, were 2.01 eV too high (62%). Against 46 measured levels of main-group defects in bulk crystals, placed in the middle of such stacks' channels, HSE06 gave a value for 43, and was 0.13 eV off on average (7% of the gap). That missed our marks, but beat predicting no change between like cases. Against 24 measured levels of transition metals placed likewise, HSE06 was 0.18 eV off on average (13% of the gap). That passed our check. Against 9 measured levels in insulators, which are less surely assigned, HSE06 gave a value for 7, and was 0.54 eV off on average (8% of the insulator's calculated gap), mostly too low. That missed our marks, but beat predicting no change between like cases. Against 36 measured valence offsets at insulators, HSE06 was 0.73 eV off on average (36% of their size), mostly too low. That missed our marks, but beat predicting no change between like cases. HSE06's isotropic hyperfine couplings were a median of 22% from 9 measured ones. That missed our marks, but beat predicting no change between like cases. On SiO₂ on strained Si₀.₇₅Ge₀.₂₅(001): The disorder of so small a cell leaves a built-in field of about 0.5 V/nm in the film, in HSE06, which shifts its levels with depth. The alloy's order has two planes of pure Si and two of half Ge in turn, which a trend with depth will follow. The three planes beside interface 2 have no Ge."], "members": [{"member": "a dangling bond on Si, backed by three O, at H113, 3.6 Å into the amorphous SiO₂ from interface 2, strained Si₀.₇₅Ge₀.₂₅(001) under SiO₂", "note": "At mid-gap HSE06 has the charge 0 when bare, and −1 with the passivant. The stack was built round an H atom at this site, so a larger passivant may have less room than one that was there as the insulator grew. Bare: In r²SCAN the search found a lower electronic state for charge −1, whose energy is given without a relaxation of its own. Bare: In charge 0 the atoms ended in different forms in HSE06 and r²SCAN, so part of their difference is one of structure.", "HSE06": 4.19, "HISS": 4.05, "r²SCAN": 4.46}, {"member": "a dangling bond on Si, backed by three Si, at H110, 0.8 Å into the Si₀.₇₅Ge₀.₂₅ from interface 2, strained Si₀.₇₅Ge₀.₂₅(001) under SiO₂", "note": "The stack was built round an H atom at this site, so a larger passivant may have less room than one that was there as the insulator grew. In HSE06 the passivant isn't only a cap, as it also bonds to other atoms: in charge +1 and 0, Si8; in charge −1, Si128. Such a charge's energies aren't those of one bond. With the passivant: In HSE06's charge +1 and 0 every held start rebonded, so that the defect left the site at which it was made, or spread into the glass. A level to a charge that stayed includes that rearrangement, which needn't be undone when the carrier returns. With the passivant: In r²SCAN charge 0 lies 1.01 eV lower, by its relaxation alone, once the defect has moved to a site nearby, which r²SCAN's values leave out and the other functionals' include. So its levels and U with that charge don't compare with theirs. With the passivant: In charge 0 the atoms ended in different forms in HSE06 and r²SCAN, so part of their difference is one of structure.", "HSE06": 3.78, "HISS": 3.83, "r²SCAN": 3.61}, {"member": "a dangling bond on Si, backed by two Si and one Ge (a centre of the Pb family), at H106, 0.9 Å into the Si₀.₇₅Ge₀.₂₅ from interface 1, strained Si₀.₇₅Ge₀.₂₅(001) under SiO₂", "note": "At mid-gap HSE06 has the charge 0 when bare, and −1 with the passivant. The stack was built round an H atom at this site, so a larger passivant may have less room than one that was there as the insulator grew. In HSE06 the passivant isn't only a cap, as it also bonds to other atoms: in charge +1, Si105. Such a charge's energies aren't those of one bond. With the passivant: In HSE06's charge +1 every held start rebonded, so that the defect left the site at which it was made, or spread into the glass. A level to a charge that stayed includes that rearrangement, which needn't be undone when the carrier returns.", "HSE06": 3.56, "HISS": 3.43, "r²SCAN": 3.91}, {"member": "a dangling bond on Si, backed by two Si and one Ge (a model of the Pb1 centre), at H109, 1.0 Å into the Si₀.₇₅Ge₀.₂₅ from interface 1, strained Si₀.₇₅Ge₀.₂₅(001) under SiO₂", "note": "The stack was built round an H atom at this site, so a larger passivant may have less room than one that was there as the insulator grew. In HSE06 the passivant isn't only a cap, as it also bonds to other atoms: in charge +1, 0 and −1, Si125. Such a charge's energies aren't those of one bond. With the passivant: In charge −1 the atoms ended in different forms in HSE06 and r²SCAN, so part of their difference is one of structure. With the passivant: In HSE06's charge +1 and 0 the defect's rebonding has left Ge103 short of a bond, about 5 Å away and 0.9 Å into the Si₀.₇₅Ge₀.₂₅ from interface 1, strained Si₀.₇₅Ge₀.₂₅(001) under SiO₂. In charge 0 an unpaired electron is centred there. A carrier on such an atom counts as staying at the defect, but the place given and the model of the images don't follow it there. ", "HSE06": 4.08, "HISS": 4.14, "r²SCAN": 4.26}, {"member": "a dangling bond on Si, backed by two Si and one O, at H111, 0.8 Å into the Si₀.₇₅Ge₀.₂₅ from interface 2, strained Si₀.₇₅Ge₀.₂₅(001) under SiO₂", "note": "At mid-gap HSE06 has the charge 0 when bare, and −1 with the passivant. The stack was built round an H atom at this site, so a larger passivant may have less room than one that was there as the insulator grew. In HSE06 the passivant isn't only a cap, as it also bonds to other atoms: in charge +1, Si2 and Si12; in charge 0 and −1, Si2. Such a charge's energies aren't those of one bond.", "HSE06": 3.09, "HISS": 2.86, "r²SCAN": 3.34}], "agreement": {"margin": 0.05, "all methods": {"on_each_member's_sign": {"agree": 5, "disagree": 0}, "on_each_pair's_order": {"agree": 8, "disagree": 2}}, "HISS against HSE06": {"on_each_member's_sign": {"agree": 5, "disagree": 0}, "on_each_pair's_order": {"agree": 9, "disagree": 1}, "mean_difference": -0.078, "mean_absolute_difference_as_percent_of_the_mean_size": 3.3, "mean_absolute_difference_in_changes_between_members_as_percent_of_their_mean_size": 28.3}, "r²SCAN against HSE06": {"on_each_member's_sign": {"agree": 5, "disagree": 0}, "on_each_pair's_order": {"agree": 9, "disagree": 1}, "mean_difference": 0.176, "mean_absolute_difference_as_percent_of_the_mean_size": 6.5, "mean_absolute_difference_in_changes_between_members_as_percent_of_their_mean_size": 41.5}}}, {"quantity": "the energy that passivation takes up, in eV, with atoms exchanged with their elements and the Fermi level at mid-gap in Si₀.₇₅Ge₀.₂₅", "methods_and_checks": ["Plane-wave PAW DFT, with waves that fade out about a cutoff of 510 eV and end at 561, the one k-point (¼, ¼, ¼) and 0.01 eV of Gaussian smearing. The meta-GGA r²SCAN and the screened hybrid HSE06 each relaxed all the atoms, at a fixed lattice. The learned potential PET-MAD proposed the forms. Each defect is in its lowest held charge, and a group such as OH is whole unless a note says otherwise. A layer's band edges are calculated apart, in the same functional on a k-mesh, and lined up by the potential at its inner atoms. They are the bulk material's, and lack a thin layer's confinement, though a monolayer's are those of the lone sheet. A crystal's have r²SCAN's shift from spin–orbit coupling, which nothing else has, and a glass's lie in the tails of its bands. Against 10 measured activation energies of H₂'s reaction with dangling bonds and of the H's loss, with zero-point terms, HSE06 was 0.35 eV off on average (16% of their size). That missed our marks, but beat predicting no change between like cases. The others' mean misses were: HISS 0.36 eV (17%), r²SCAN 0.39 eV (18%). At the Si and Ge of a channel, its barriers counted from H₂ in the gas were on average 0.33 eV too low (21%), and its energies to free an H atom 0.48 eV too high (18%). Some of the measured barriers count from H₂ dissolved in the oxide, which could move that first error by 0.1 eV (6%) either way. Those are all in Si, SiGe, SiC or SiO₂, and no other material's, passivant's or step's energy was checked. r²SCAN's anharmonic X–H stretches were on average 2.6% from 12 measured ones, some of them on free surfaces. That failed our check, as it did no better between like cases than predicting no change. Against 10 measured levels of dangling bonds at Si and SiC under SiO₂, HSE06 was 0.58 eV off on average (28% of the gap). That failed our check, as it did no better between like cases than predicting no change. On Si its +1/0 levels were on average 0.31 eV too low (28%), and its 0/−1 levels 0.13 eV too high (12%). On SiC those of a C adatom over a second-layer C, which may not be the measured centre, were 2.01 eV too high (62%). Against 46 measured levels of main-group defects in bulk crystals, placed in the middle of such stacks' channels, HSE06 gave a value for 43, and was 0.13 eV off on average (7% of the gap). That missed our marks, but beat predicting no change between like cases. Against 24 measured levels of transition metals placed likewise, HSE06 was 0.18 eV off on average (13% of the gap). That passed our check. Against 9 measured levels in insulators, which are less surely assigned, HSE06 gave a value for 7, and was 0.54 eV off on average (8% of the insulator's calculated gap), mostly too low. That missed our marks, but beat predicting no change between like cases. Against 36 measured valence offsets at insulators, HSE06 was 0.73 eV off on average (36% of their size), mostly too low. That missed our marks, but beat predicting no change between like cases. HSE06's isotropic hyperfine couplings were a median of 22% from 9 measured ones. That missed our marks, but beat predicting no change between like cases. On SiO₂ on strained Si₀.₇₅Ge₀.₂₅(001): The disorder of so small a cell leaves a built-in field of about 0.5 V/nm in the film, in HSE06, which shifts its levels with depth. The alloy's order has two planes of pure Si and two of half Ge in turn, which a trend with depth will follow. The three planes beside interface 2 have no Ge."], "members": [{"member": "a dangling bond on Si, backed by three O, at H113, 3.6 Å into the amorphous SiO₂ from interface 2, strained Si₀.₇₅Ge₀.₂₅(001) under SiO₂", "note": "At mid-gap HSE06 has the charge 0 when bare, and −1 with the passivant. The stack was built round an H atom at this site, so a larger passivant may have less room than one that was there as the insulator grew. Bare: In r²SCAN the search found a lower electronic state for charge −1, whose energy is given without a relaxation of its own. Bare: In charge 0 the atoms ended in different forms in HSE06 and r²SCAN, so part of their difference is one of structure.", "HSE06": -1.34, "HISS": -1.36, "r²SCAN": -1.51}, {"member": "a dangling bond on Si, backed by three Si, at H110, 0.8 Å into the Si₀.₇₅Ge₀.₂₅ from interface 2, strained Si₀.₇₅Ge₀.₂₅(001) under SiO₂", "note": "The stack was built round an H atom at this site, so a larger passivant may have less room than one that was there as the insulator grew. In HSE06 the passivant isn't only a cap, as it also bonds to other atoms: in charge +1 and 0, Si8; in charge −1, Si128. Such a charge's energies aren't those of one bond. With the passivant: In HSE06's charge +1 and 0 every held start rebonded, so that the defect left the site at which it was made, or spread into the glass. A level to a charge that stayed includes that rearrangement, which needn't be undone when the carrier returns. With the passivant: In r²SCAN charge 0 lies 1.01 eV lower, by its relaxation alone, once the defect has moved to a site nearby, which r²SCAN's values leave out and the other functionals' include. So its levels and U with that charge don't compare with theirs. With the passivant: In charge 0 the atoms ended in different forms in HSE06 and r²SCAN, so part of their difference is one of structure.", "HSE06": -0.94, "HISS": -1.14, "r²SCAN": -0.66}, {"member": "a dangling bond on Si, backed by two Si and one Ge (a centre of the Pb family), at H106, 0.9 Å into the Si₀.₇₅Ge₀.₂₅ from interface 1, strained Si₀.₇₅Ge₀.₂₅(001) under SiO₂", "note": "At mid-gap HSE06 has the charge 0 when bare, and −1 with the passivant. The stack was built round an H atom at this site, so a larger passivant may have less room than one that was there as the insulator grew. In HSE06 the passivant isn't only a cap, as it also bonds to other atoms: in charge +1, Si105. Such a charge's energies aren't those of one bond. With the passivant: In HSE06's charge +1 every held start rebonded, so that the defect left the site at which it was made, or spread into the glass. A level to a charge that stayed includes that rearrangement, which needn't be undone when the carrier returns.", "HSE06": -0.71, "HISS": -0.74, "r²SCAN": -0.96}, {"member": "a dangling bond on Si, backed by two Si and one Ge (a model of the Pb1 centre), at H109, 1.0 Å into the Si₀.₇₅Ge₀.₂₅ from interface 1, strained Si₀.₇₅Ge₀.₂₅(001) under SiO₂", "note": "The stack was built round an H atom at this site, so a larger passivant may have less room than one that was there as the insulator grew. In HSE06 the passivant isn't only a cap, as it also bonds to other atoms: in charge +1, 0 and −1, Si125. Such a charge's energies aren't those of one bond. With the passivant: In charge −1 the atoms ended in different forms in HSE06 and r²SCAN, so part of their difference is one of structure. With the passivant: In HSE06's charge +1 and 0 the defect's rebonding has left Ge103 short of a bond, about 5 Å away and 0.9 Å into the Si₀.₇₅Ge₀.₂₅ from interface 1, strained Si₀.₇₅Ge₀.₂₅(001) under SiO₂. In charge 0 an unpaired electron is centred there. A carrier on such an atom counts as staying at the defect, but the place given and the model of the images don't follow it there. ", "HSE06": -1.23, "HISS": -1.44, "r²SCAN": -1.31}, {"member": "a dangling bond on Si, backed by two Si and one O, at H111, 0.8 Å into the Si₀.₇₅Ge₀.₂₅ from interface 2, strained Si₀.₇₅Ge₀.₂₅(001) under SiO₂", "note": "At mid-gap HSE06 has the charge 0 when bare, and −1 with the passivant. The stack was built round an H atom at this site, so a larger passivant may have less room than one that was there as the insulator grew. In HSE06 the passivant isn't only a cap, as it also bonds to other atoms: in charge +1, Si2 and Si12; in charge 0 and −1, Si2. Such a charge's energies aren't those of one bond.", "HSE06": -0.25, "HISS": -0.16, "r²SCAN": -0.39}], "agreement": {"margin": 0.05, "all methods": {"on_each_member's_sign": {"agree": 5, "disagree": 0}, "on_each_pair's_order": {"agree": 8, "disagree": 2}}, "HISS against HSE06": {"on_each_member's_sign": {"agree": 5, "disagree": 0}, "on_each_pair's_order": {"agree": 9, "disagree": 1}, "mean_difference": -0.074, "mean_absolute_difference_as_percent_of_the_mean_size": 12.3, "mean_absolute_difference_in_changes_between_members_as_percent_of_their_mean_size": 28.9}, "r²SCAN against HSE06": {"on_each_member's_sign": {"agree": 5, "disagree": 0}, "on_each_pair's_order": {"agree": 9, "disagree": 1}, "mean_difference": -0.072, "mean_absolute_difference_as_percent_of_the_mean_size": 20.6, "mean_absolute_difference_in_changes_between_members_as_percent_of_their_mean_size": 42.6}}}, {"quantity": "the level 0/−1 with the passivant, in eV over the valence edge of Si₀.₇₅Ge₀.₂₅", "methods_and_checks": ["Plane-wave PAW DFT, with waves that fade out about a cutoff of 510 eV and end at 561, the one k-point (¼, ¼, ¼) and 0.01 eV of Gaussian smearing. The meta-GGA r²SCAN and the screened hybrid HSE06 each relaxed all the atoms, at a fixed lattice. The learned potential PET-MAD proposed the forms. Each defect is in its lowest held charge, and a group such as OH is whole unless a note says otherwise. A layer's band edges are calculated apart, in the same functional on a k-mesh, and lined up by the potential at its inner atoms. They are the bulk material's, and lack a thin layer's confinement, though a monolayer's are those of the lone sheet. A crystal's have r²SCAN's shift from spin–orbit coupling, which nothing else has, and a glass's lie in the tails of its bands. Against 10 measured activation energies of H₂'s reaction with dangling bonds and of the H's loss, with zero-point terms, HSE06 was 0.35 eV off on average (16% of their size). That missed our marks, but beat predicting no change between like cases. The others' mean misses were: HISS 0.36 eV (17%), r²SCAN 0.39 eV (18%). At the Si and Ge of a channel, its barriers counted from H₂ in the gas were on average 0.33 eV too low (21%), and its energies to free an H atom 0.48 eV too high (18%). Some of the measured barriers count from H₂ dissolved in the oxide, which could move that first error by 0.1 eV (6%) either way. Those are all in Si, SiGe, SiC or SiO₂, and no other material's, passivant's or step's energy was checked. r²SCAN's anharmonic X–H stretches were on average 2.6% from 12 measured ones, some of them on free surfaces. That failed our check, as it did no better between like cases than predicting no change. Against 10 measured levels of dangling bonds at Si and SiC under SiO₂, HSE06 was 0.58 eV off on average (28% of the gap). That failed our check, as it did no better between like cases than predicting no change. On Si its +1/0 levels were on average 0.31 eV too low (28%), and its 0/−1 levels 0.13 eV too high (12%). On SiC those of a C adatom over a second-layer C, which may not be the measured centre, were 2.01 eV too high (62%). Against 46 measured levels of main-group defects in bulk crystals, placed in the middle of such stacks' channels, HSE06 gave a value for 43, and was 0.13 eV off on average (7% of the gap). That missed our marks, but beat predicting no change between like cases. Against 24 measured levels of transition metals placed likewise, HSE06 was 0.18 eV off on average (13% of the gap). That passed our check. Against 9 measured levels in insulators, which are less surely assigned, HSE06 gave a value for 7, and was 0.54 eV off on average (8% of the insulator's calculated gap), mostly too low. That missed our marks, but beat predicting no change between like cases. Against 36 measured valence offsets at insulators, HSE06 was 0.73 eV off on average (36% of their size), mostly too low. That missed our marks, but beat predicting no change between like cases. HSE06's isotropic hyperfine couplings were a median of 22% from 9 measured ones. That missed our marks, but beat predicting no change between like cases. On SiO₂ on strained Si₀.₇₅Ge₀.₂₅(001): The disorder of so small a cell leaves a built-in field of about 0.5 V/nm in the film, in HSE06, which shifts its levels with depth. The alloy's order has two planes of pure Si and two of half Ge in turn, which a trend with depth will follow. The three planes beside interface 2 have no Ge."], "members": [{"member": "a dangling bond on Si, backed by three O, at H113, 3.6 Å into the amorphous SiO₂ from interface 2, strained Si₀.₇₅Ge₀.₂₅(001) under SiO₂", "note": "The stack was built round an H atom at this site, so a larger passivant may have less room than one that was there as the insulator grew. Bare: In r²SCAN the search found a lower electronic state for charge −1, whose energy is given without a relaxation of its own. Bare: In charge 0 the atoms ended in different forms in HSE06 and r²SCAN, so part of their difference is one of structure.", "HSE06": 0.02, "HISS": 0.29, "TASK": -0.51, "r²SCAN": -0.18}, {"member": "a dangling bond on Si, backed by three Si, at H110, 0.8 Å into the Si₀.₇₅Ge₀.₂₅ from interface 2, strained Si₀.₇₅Ge₀.₂₅(001) under SiO₂", "note": "The stack was built round an H atom at this site, so a larger passivant may have less room than one that was there as the insulator grew. In HSE06 the passivant isn't only a cap, as it also bonds to other atoms: in charge +1 and 0, Si8; in charge −1, Si128. Such a charge's energies aren't those of one bond. With the passivant: In HSE06's charge +1 and 0 every held start rebonded, so that the defect left the site at which it was made, or spread into the glass. A level to a charge that stayed includes that rearrangement, which needn't be undone when the carrier returns. With the passivant: In r²SCAN charge 0 lies 1.01 eV lower, by its relaxation alone, once the defect has moved to a site nearby, which r²SCAN's values leave out and the other functionals' include. So its levels and U with that charge don't compare with theirs. With the passivant: In charge 0 the atoms ended in different forms in HSE06 and r²SCAN, so part of their difference is one of structure.", "HSE06": 1.26, "HISS": 1.59, "TASK": 1.1, "r²SCAN": 0.0}, {"member": "a dangling bond on Si, backed by two Si and one Ge (a centre of the Pb family), at H106, 0.9 Å into the Si₀.₇₅Ge₀.₂₅ from interface 1, strained Si₀.₇₅Ge₀.₂₅(001) under SiO₂", "note": "The stack was built round an H atom at this site, so a larger passivant may have less room than one that was there as the insulator grew. In HSE06 the passivant isn't only a cap, as it also bonds to other atoms: in charge +1, Si105. Such a charge's energies aren't those of one bond. With the passivant: In HSE06's charge +1 every held start rebonded, so that the defect left the site at which it was made, or spread into the glass. A level to a charge that stayed includes that rearrangement, which needn't be undone when the carrier returns.", "HSE06": 0.15, "HISS": 0.32, "TASK": -0.11, "r²SCAN": -0.07}, {"member": "a dangling bond on Si, backed by two Si and one Ge (a model of the Pb1 centre), at H109, 1.0 Å into the Si₀.₇₅Ge₀.₂₅ from interface 1, strained Si₀.₇₅Ge₀.₂₅(001) under SiO₂", "note": "The stack was built round an H atom at this site, so a larger passivant may have less room than one that was there as the insulator grew. In HSE06 the passivant isn't only a cap, as it also bonds to other atoms: in charge +1, 0 and −1, Si125. Such a charge's energies aren't those of one bond. With the passivant: In charge −1 the atoms ended in different forms in HSE06 and r²SCAN, so part of their difference is one of structure. With the passivant: In HSE06's charge +1 and 0 the defect's rebonding has left Ge103 short of a bond, about 5 Å away and 0.9 Å into the Si₀.₇₅Ge₀.₂₅ from interface 1, strained Si₀.₇₅Ge₀.₂₅(001) under SiO₂. In charge 0 an unpaired electron is centred there. A carrier on such an atom counts as staying at the defect, but the place given and the model of the images don't follow it there. ", "HSE06": 0.78, "HISS": 1.1, "TASK": 0.65, "r²SCAN": 0.56}, {"member": "a dangling bond on Si, backed by two Si and one O, at H111, 0.8 Å into the Si₀.₇₅Ge₀.₂₅ from interface 2, strained Si₀.₇₅Ge₀.₂₅(001) under SiO₂", "note": "In HSE06 these two charges are never the lowest together. The stack was built round an H atom at this site, so a larger passivant may have less room than one that was there as the insulator grew. In HSE06 the passivant isn't only a cap, as it also bonds to other atoms: in charge +1, Si2 and Si12; in charge 0 and −1, Si2. Such a charge's energies aren't those of one bond.", "HSE06": 0.33, "HISS": 0.57, "TASK": 0.18, "r²SCAN": 0.16}], "agreement": {"margin": 0.05, "HISS against HSE06": {"on_each_member's_sign": {"agree": 4, "disagree": 0, "too_close_to_tell": 1}, "on_each_pair's_order": {"agree": 9, "disagree": 0, "too_close_to_tell": 1}, "mean_difference": 0.266, "mean_absolute_difference_as_percent_of_the_mean_size": 52.4, "mean_absolute_difference_in_changes_between_members_as_percent_of_their_mean_size": 12.9}, "TASK against HSE06": {"on_each_member's_sign": {"agree": 3, "disagree": 1, "too_close_to_tell": 1}, "on_each_pair's_order": {"agree": 10, "disagree": 0}, "mean_difference": -0.246, "mean_absolute_difference_as_percent_of_the_mean_size": 48.4, "mean_absolute_difference_in_changes_between_members_as_percent_of_their_mean_size": 29.3}, "r²SCAN against HSE06": {"on_each_member's_sign": {"agree": 2, "disagree": 1, "too_close_to_tell": 2}, "on_each_pair's_order": {"agree": 8, "disagree": 2}, "mean_difference": -0.414, "mean_absolute_difference_as_percent_of_the_mean_size": 81.5, "mean_absolute_difference_in_changes_between_members_as_percent_of_their_mean_size": 70.7}}}, {"quantity": "the level +1/0 with the passivant, in eV over the valence edge of Si₀.₇₅Ge₀.₂₅", "methods_and_checks": ["Plane-wave PAW DFT, with waves that fade out about a cutoff of 510 eV and end at 561, the one k-point (¼, ¼, ¼) and 0.01 eV of Gaussian smearing. The meta-GGA r²SCAN and the screened hybrid HSE06 each relaxed all the atoms, at a fixed lattice. The learned potential PET-MAD proposed the forms. Each defect is in its lowest held charge, and a group such as OH is whole unless a note says otherwise. A layer's band edges are calculated apart, in the same functional on a k-mesh, and lined up by the potential at its inner atoms. They are the bulk material's, and lack a thin layer's confinement, though a monolayer's are those of the lone sheet. A crystal's have r²SCAN's shift from spin–orbit coupling, which nothing else has, and a glass's lie in the tails of its bands. Against 10 measured activation energies of H₂'s reaction with dangling bonds and of the H's loss, with zero-point terms, HSE06 was 0.35 eV off on average (16% of their size). That missed our marks, but beat predicting no change between like cases. The others' mean misses were: HISS 0.36 eV (17%), r²SCAN 0.39 eV (18%). At the Si and Ge of a channel, its barriers counted from H₂ in the gas were on average 0.33 eV too low (21%), and its energies to free an H atom 0.48 eV too high (18%). Some of the measured barriers count from H₂ dissolved in the oxide, which could move that first error by 0.1 eV (6%) either way. Those are all in Si, SiGe, SiC or SiO₂, and no other material's, passivant's or step's energy was checked. r²SCAN's anharmonic X–H stretches were on average 2.6% from 12 measured ones, some of them on free surfaces. That failed our check, as it did no better between like cases than predicting no change. Against 10 measured levels of dangling bonds at Si and SiC under SiO₂, HSE06 was 0.58 eV off on average (28% of the gap). That failed our check, as it did no better between like cases than predicting no change. On Si its +1/0 levels were on average 0.31 eV too low (28%), and its 0/−1 levels 0.13 eV too high (12%). On SiC those of a C adatom over a second-layer C, which may not be the measured centre, were 2.01 eV too high (62%). Against 46 measured levels of main-group defects in bulk crystals, placed in the middle of such stacks' channels, HSE06 gave a value for 43, and was 0.13 eV off on average (7% of the gap). That missed our marks, but beat predicting no change between like cases. Against 24 measured levels of transition metals placed likewise, HSE06 was 0.18 eV off on average (13% of the gap). That passed our check. Against 9 measured levels in insulators, which are less surely assigned, HSE06 gave a value for 7, and was 0.54 eV off on average (8% of the insulator's calculated gap), mostly too low. That missed our marks, but beat predicting no change between like cases. Against 36 measured valence offsets at insulators, HSE06 was 0.73 eV off on average (36% of their size), mostly too low. That missed our marks, but beat predicting no change between like cases. HSE06's isotropic hyperfine couplings were a median of 22% from 9 measured ones. That missed our marks, but beat predicting no change between like cases. On SiO₂ on strained Si₀.₇₅Ge₀.₂₅(001): The disorder of so small a cell leaves a built-in field of about 0.5 V/nm in the film, in HSE06, which shifts its levels with depth. The alloy's order has two planes of pure Si and two of half Ge in turn, which a trend with depth will follow. The three planes beside interface 2 have no Ge."], "members": [{"member": "a dangling bond on Si, backed by three Si, at H110, 0.8 Å into the Si₀.₇₅Ge₀.₂₅ from interface 2, strained Si₀.₇₅Ge₀.₂₅(001) under SiO₂", "note": "The stack was built round an H atom at this site, so a larger passivant may have less room than one that was there as the insulator grew. In HSE06 the passivant isn't only a cap, as it also bonds to other atoms: in charge +1 and 0, Si8; in charge −1, Si128. Such a charge's energies aren't those of one bond. With the passivant: In HSE06's charge +1 and 0 every held start rebonded, so that the defect left the site at which it was made, or spread into the glass. A level to a charge that stayed includes that rearrangement, which needn't be undone when the carrier returns. With the passivant: In r²SCAN charge 0 lies 1.01 eV lower, by its relaxation alone, once the defect has moved to a site nearby, which r²SCAN's values leave out and the other functionals' include. So its levels and U with that charge don't compare with theirs. With the passivant: In charge 0 the atoms ended in different forms in HSE06 and r²SCAN, so part of their difference is one of structure.", "HSE06": 0.22, "HISS": 0.38, "TASK": -0.14, "r²SCAN": 0.92}, {"member": "a dangling bond on Si, backed by two Si and one Ge (a centre of the Pb family), at H106, 0.9 Å into the Si₀.₇₅Ge₀.₂₅ from interface 1, strained Si₀.₇₅Ge₀.₂₅(001) under SiO₂", "note": "The stack was built round an H atom at this site, so a larger passivant may have less room than one that was there as the insulator grew. In HSE06 the passivant isn't only a cap, as it also bonds to other atoms: in charge +1, Si105. Such a charge's energies aren't those of one bond. With the passivant: In HSE06's charge +1 every held start rebonded, so that the defect left the site at which it was made, or spread into the glass. A level to a charge that stayed includes that rearrangement, which needn't be undone when the carrier returns.", "HSE06": 0.15, "HISS": 0.25, "TASK": -0.31, "r²SCAN": -0.17}, {"member": "a dangling bond on Si, backed by two Si and one Ge (a model of the Pb1 centre), at H109, 1.0 Å into the Si₀.₇₅Ge₀.₂₅ from interface 1, strained Si₀.₇₅Ge₀.₂₅(001) under SiO₂", "note": "The stack was built round an H atom at this site, so a larger passivant may have less room than one that was there as the insulator grew. In HSE06 the passivant isn't only a cap, as it also bonds to other atoms: in charge +1, 0 and −1, Si125. Such a charge's energies aren't those of one bond. With the passivant: In charge −1 the atoms ended in different forms in HSE06 and r²SCAN, so part of their difference is one of structure. With the passivant: In HSE06's charge +1 and 0 the defect's rebonding has left Ge103 short of a bond, about 5 Å away and 0.9 Å into the Si₀.₇₅Ge₀.₂₅ from interface 1, strained Si₀.₇₅Ge₀.₂₅(001) under SiO₂. In charge 0 an unpaired electron is centred there. A carrier on such an atom counts as staying at the defect, but the place given and the model of the images don't follow it there. ", "HSE06": 0.02, "HISS": 0.11, "TASK": -0.24, "r²SCAN": -0.18}, {"member": "a dangling bond on Si, backed by two Si and one O, at H111, 0.8 Å into the Si₀.₇₅Ge₀.₂₅ from interface 2, strained Si₀.₇₅Ge₀.₂₅(001) under SiO₂", "note": "In HSE06 these two charges are never the lowest together. The stack was built round an H atom at this site, so a larger passivant may have less room than one that was there as the insulator grew. In HSE06 the passivant isn't only a cap, as it also bonds to other atoms: in charge +1, Si2 and Si12; in charge 0 and −1, Si2. Such a charge's energies aren't those of one bond.", "HSE06": 0.45, "HISS": 0.61, "TASK": 0.31, "r²SCAN": 0.19}], "agreement": {"margin": 0.05, "HISS against HSE06": {"on_each_member's_sign": {"agree": 3, "disagree": 0, "too_close_to_tell": 1}, "on_each_pair's_order": {"agree": 6, "disagree": 0}, "mean_difference": 0.128, "mean_absolute_difference_as_percent_of_the_mean_size": 60.7, "mean_absolute_difference_in_changes_between_members_as_percent_of_their_mean_size": 19.9}, "TASK against HSE06": {"on_each_member's_sign": {"agree": 1, "disagree": 2, "too_close_to_tell": 1}, "on_each_pair's_order": {"agree": 5, "disagree": 1}, "mean_difference": -0.305, "mean_absolute_difference_as_percent_of_the_mean_size": 145.2, "mean_absolute_difference_in_changes_between_members_as_percent_of_their_mean_size": 77.9}, "r²SCAN against HSE06": {"on_each_member's_sign": {"agree": 2, "disagree": 1, "too_close_to_tell": 1}, "on_each_pair's_order": {"agree": 4, "disagree": 1, "too_close_to_tell": 1}, "mean_difference": -0.02, "mean_absolute_difference_as_percent_of_the_mean_size": 176.2, "mean_absolute_difference_in_changes_between_members_as_percent_of_their_mean_size": 229.4}}}, {"quantity": "the level +1/−1 with the passivant, in eV over the valence edge of Si₀.₇₅Ge₀.₂₅", "methods_and_checks": ["Plane-wave PAW DFT, with waves that fade out about a cutoff of 510 eV and end at 561, the one k-point (¼, ¼, ¼) and 0.01 eV of Gaussian smearing. The meta-GGA r²SCAN and the screened hybrid HSE06 each relaxed all the atoms, at a fixed lattice. The learned potential PET-MAD proposed the forms. Each defect is in its lowest held charge, and a group such as OH is whole unless a note says otherwise. A layer's band edges are calculated apart, in the same functional on a k-mesh, and lined up by the potential at its inner atoms. They are the bulk material's, and lack a thin layer's confinement, though a monolayer's are those of the lone sheet. A crystal's have r²SCAN's shift from spin–orbit coupling, which nothing else has, and a glass's lie in the tails of its bands. Against 10 measured activation energies of H₂'s reaction with dangling bonds and of the H's loss, with zero-point terms, HSE06 was 0.35 eV off on average (16% of their size). That missed our marks, but beat predicting no change between like cases. The others' mean misses were: HISS 0.36 eV (17%), r²SCAN 0.39 eV (18%). At the Si and Ge of a channel, its barriers counted from H₂ in the gas were on average 0.33 eV too low (21%), and its energies to free an H atom 0.48 eV too high (18%). Some of the measured barriers count from H₂ dissolved in the oxide, which could move that first error by 0.1 eV (6%) either way. Those are all in Si, SiGe, SiC or SiO₂, and no other material's, passivant's or step's energy was checked. r²SCAN's anharmonic X–H stretches were on average 2.6% from 12 measured ones, some of them on free surfaces. That failed our check, as it did no better between like cases than predicting no change. Against 10 measured levels of dangling bonds at Si and SiC under SiO₂, HSE06 was 0.58 eV off on average (28% of the gap). That failed our check, as it did no better between like cases than predicting no change. On Si its +1/0 levels were on average 0.31 eV too low (28%), and its 0/−1 levels 0.13 eV too high (12%). On SiC those of a C adatom over a second-layer C, which may not be the measured centre, were 2.01 eV too high (62%). Against 46 measured levels of main-group defects in bulk crystals, placed in the middle of such stacks' channels, HSE06 gave a value for 43, and was 0.13 eV off on average (7% of the gap). That missed our marks, but beat predicting no change between like cases. Against 24 measured levels of transition metals placed likewise, HSE06 was 0.18 eV off on average (13% of the gap). That passed our check. Against 9 measured levels in insulators, which are less surely assigned, HSE06 gave a value for 7, and was 0.54 eV off on average (8% of the insulator's calculated gap), mostly too low. That missed our marks, but beat predicting no change between like cases. Against 36 measured valence offsets at insulators, HSE06 was 0.73 eV off on average (36% of their size), mostly too low. That missed our marks, but beat predicting no change between like cases. HSE06's isotropic hyperfine couplings were a median of 22% from 9 measured ones. That missed our marks, but beat predicting no change between like cases. On SiO₂ on strained Si₀.₇₅Ge₀.₂₅(001): The disorder of so small a cell leaves a built-in field of about 0.5 V/nm in the film, in HSE06, which shifts its levels with depth. The alloy's order has two planes of pure Si and two of half Ge in turn, which a trend with depth will follow. The three planes beside interface 2 have no Ge."], "members": [{"member": "a dangling bond on Si, backed by three Si, at H110, 0.8 Å into the Si₀.₇₅Ge₀.₂₅ from interface 2, strained Si₀.₇₅Ge₀.₂₅(001) under SiO₂", "note": "The stack was built round an H atom at this site, so a larger passivant may have less room than one that was there as the insulator grew. In HSE06 the passivant isn't only a cap, as it also bonds to other atoms: in charge +1 and 0, Si8; in charge −1, Si128. Such a charge's energies aren't those of one bond. With the passivant: In HSE06's charge +1 and 0 every held start rebonded, so that the defect left the site at which it was made, or spread into the glass. A level to a charge that stayed includes that rearrangement, which needn't be undone when the carrier returns. With the passivant: In r²SCAN charge 0 lies 1.01 eV lower, by its relaxation alone, once the defect has moved to a site nearby, which r²SCAN's values leave out and the other functionals' include. So its levels and U with that charge don't compare with theirs. With the passivant: In charge 0 the atoms ended in different forms in HSE06 and r²SCAN, so part of their difference is one of structure.", "HSE06": 0.74, "HISS": 0.99, "TASK": 0.48, "r²SCAN": 0.46}, {"member": "a dangling bond on Si, backed by two Si and one O, at H111, 0.8 Å into the Si₀.₇₅Ge₀.₂₅ from interface 2, strained Si₀.₇₅Ge₀.₂₅(001) under SiO₂", "note": "The stack was built round an H atom at this site, so a larger passivant may have less room than one that was there as the insulator grew. In HSE06 the passivant isn't only a cap, as it also bonds to other atoms: in charge +1, Si2 and Si12; in charge 0 and −1, Si2. Such a charge's energies aren't those of one bond.", "HSE06": 0.39, "HISS": 0.59, "TASK": 0.24, "r²SCAN": 0.17}], "agreement": {"margin": 0.05, "HISS against HSE06": {"on_each_member's_sign": {"agree": 2, "disagree": 0}, "on_each_pair's_order": {"agree": 1, "disagree": 0}, "mean_difference": 0.225, "mean_absolute_difference_as_percent_of_the_mean_size": 39.8, "mean_absolute_difference_in_changes_between_members_as_percent_of_their_mean_size": 14.3}, "TASK against HSE06": {"on_each_member's_sign": {"agree": 2, "disagree": 0}, "on_each_pair's_order": {"agree": 1, "disagree": 0}, "mean_difference": -0.205, "mean_absolute_difference_as_percent_of_the_mean_size": 36.3, "mean_absolute_difference_in_changes_between_members_as_percent_of_their_mean_size": 31.4}, "r²SCAN against HSE06": {"on_each_member's_sign": {"agree": 2, "disagree": 0}, "on_each_pair's_order": {"agree": 1, "disagree": 0}, "mean_difference": -0.25, "mean_absolute_difference_as_percent_of_the_mean_size": 44.2, "mean_absolute_difference_in_changes_between_members_as_percent_of_their_mean_size": 17.1}}}]}